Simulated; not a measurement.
{"title": "A matched pair for the selective deposition of HfO₂: HfCp₂Me₂, with no inhibitor, on Cu(111) and on SiOCH", "precursor": "HfCp₂Me₂ [bis(cyclopentadienyl)dimethylhafnium]", "series": ["Selective deposition: each precursor, with no inhibitor, on two surfaces. The first is bare Cu(111), and the second is methylated amorphous SiO₂ (a model of SiOCH), with 2.8 Si–CH₃ and 1.4 OH per nm²", "Selective deposition: HfCp₂Me₂ [bis(cyclopentadienyl)dimethylhafnium], with no inhibitor, on two surfaces. The first is bare Cu(111), and the second is each member in turn"], "method": "Plane-wave PAW DFT, on periodic slabs. Learned potentials quenched any glass and proposed the poses and paths, and r²SCAN+rVV10 refined the lowest, so it gives the structures, bond lengths and charges. The other functionals' energies are single points on those structures, with hybrids only where the slab has a gap. A lower pose or path may exist, and only a few sorts of first reaction were searched.", "known_errors": "Such calculations failed our test of whether they predict a measured selectivity. A kinetic rule, which we fixed beforehand, turned their energies into a call of growth on one surface, on the other, or with no selectivity. It was right for 22 of 50 published cases (44%), where always saying “no selectivity” is right for 25. Of the 25 selective cases it got 6 and had 3 backwards, and it called 9 of the other 25 selective. Where all the functionals agreed it was right for 19 of 38. On 24 further cases it got 11, as does that same guess. This tests the slabs, the energies and that rule together, and says nothing of any one energy's accuracy. The simpler comparisons of rates that are given here weren't tested themselves, and neither they nor the methods' agreement should be read as a forecast of whether or where a film grows. Each surface is one small, ideal patch, which is taken to stay as it is. A rate is that of the most reactive site that was found, however scarce, so a face with few such sites can seem as reactive as one with many. Steps, grain boundaries, dirt, later reactions, the precursor's decomposition in the gas and the growth of nuclei are left out, so a ratio of first steps' rates isn't a film's selectivity. This method's transition states missed our check against measurements: r²SCAN+rVV10 put 18 of 19, mostly of small molecules on silicon and metals, lower against the gas than experiments do, and was off by 0.38 eV on average (76% of their mean size, or 3.7 decades in a rate at 250 °C), and rev-vdW-DF2 by 0.30 eV (59%). A second check judged r²SCAN+rVV10's mean errors by pass marks that we fixed beforehand. Its measurements are mostly of small molecules, and its desorptions mostly of weakly bound ones, near 200 K. The 55 free-energy barriers to desorption from metals were 22% off, mostly too high, which passes, but is no better than guessing one value for all (rev-vdW-DF2 was 30% off, mostly too low, and misses). Without Au and Ag r²SCAN+rVV10's error is 32%, which would miss. The 31 on bare oxides and graphite were 18% off, which passes (rev-vdW-DF2 was 29% off, and misses). The 20 prefactors of desorption were 1.5 decades off, mostly too high, which only just passes, but is no better than guessing one value for all. The 16 free-energy barriers to a first reaction on metals were 26% off, mostly too low, which misses (rev-vdW-DF2 was 26% off, mostly too low, and misses). The 14 free-energy barriers to a layer's decomposition on metals were 51% off, mostly too high, which misses, and is no better than guessing one value for all (rev-vdW-DF2 was 50% off, and misses). The worst was four times too high, in a perfect layer that left its fragments no free site, and 3 more layers gave no value. The 10 chances that a precursor reacts at a collision were 4.2 decades off, too high in 8, which misses, and is no better than guessing one value for all (rev-vdW-DF2 was 4.0 decades off, too high in 8, and misses). About half of those references are our estimates from the dose that saturates a face, whereas the calculation is for its best site. The 12 chances that H₂ or CH₄ reacts at a collision with a metal were 1.6 decades off, too high in 12, which passes (rev-vdW-DF2 was 1.0 decades off, too high in 10, and passes). The 43 full layers' densities were 27% off, which misses. On metals the outcome was right for 42 of 43 molecules that react on heating, and 18 of 27 that leave whole, which misses. Another 5 of its slowest cases hadn't ended. No rate was checked for a precursor of Mo, Ru or Hf, on a native oxide, or for any precursor on a layer. The SiOCH slab may not be in its lowest form. ", "definitions": "Energies are electronic ones, in eV, with no zero-point term. A binding energy, a top and a reaction energy count from the surface and the molecule apart, and are negative where they lie lower. A reaction's top is its highest saddle, or what stands in for one, and its products may lie higher still. Its barrier is that top above the whole molecule's bound state, as it's given. No barrier was searched between that state and the gas or a path's start, so the desorption barrier is taken as the binding's size. A reaction's values are those of the site where its path was followed, and its product may lie lower at another. A table of the fastest reaction's rates takes each method's own fastest at each temperature. A star marks what is bound to the surface, and ·H a molecule or ligand that has taken up a hydrogen.", "rates": {"about": "Rates are by transition-state theory, from each named method's energies on r²SCAN+rVV10's structures, with a value for each temperature. The spread is the range of the methods' logarithms. rev-vdW-DF2 and optB88-vdW are close kin, so their agreement shows little. Gases are ideal, with their translation, rigid rotation, symmetry number and spin. Calculated vibrations are r²SCAN+rVV10's harmonic ones, of the whole molecule and of the surface's light atoms that it engages. A small imaginary one counts as real, and any under 50 cm⁻¹ is raised to that. Estimated vibrations come from a rule of ours, which turns a gas's rigid motions into soft vibrations and is fitted to calculated ones, so their prefactors are only typical ones. On 919 calculated states, most of them outside that fit, it misses the free energy's thermal part by 12% on average (about 13-fold in a rate at 280 °C), and by far more with bulky ligands, so it's shifted to match a like calculated state where there is one. Every site is taken to cover 0.2 nm², to match the calculated one, to ignore its neighbours and to trap each molecule that strikes it while it's empty. Desorption follows from that by detailed balance. “At once” marks a constant over kT/h, about 10¹³ s⁻¹, where this theory fails and no spread is given. A reaction's rate is how fast an unreacted site is converted for good, if that were its only reaction. A product can fall back until its by-product leaves, or until a further step uses it up, which is assumed to take a second. Only the time that a site spends unreacted is counted, so a rate can exceed that step's. An H atom that splits off an arriving molecule on a metal is assumed not to return. The rate includes the wait for a molecule, so it can't exceed the collisions, and methods that all reach that limit may still differ on the barrier. Tunnelling, other conformers and a weakly bound molecule's free gliding are left out, so the spread isn't the whole error. These are single steps on an ideal face, and not rates of growth.", "celsius": [150, 250, 350], "pressures_Pa": {"precursor": 10}}, "surfaces": {"Cu(111)": {"is": "bare Cu(111)", "work_function_eV": {"r²SCAN+rVV10": 4.93}}, "SiOCH": {"is": "methylated amorphous SiO₂ (a model of SiOCH), with 2.8 Si–CH₃ and 1.4 OH per nm²", "note": "This is one patch of 1.5 nm² of one glass, whose sites differ from each other and from other patches'. It has strained small rings, and hollows about 5 Å deep. Its methyls are all on top, where a real low-k film also has them inside, and often pores.", "slab's_band_edges_from_the_vacuum_eV": {"r²SCAN+rVV10": {"highest_filled": -7.73, "lowest_empty": -1.43}, "HSE06-D3(BJ)": {"highest_filled": -8.57, "lowest_empty": -1.24}}}}, "precursor_on_the_clean_surfaces": {"Cu(111)": {"cell": "0.88 nm², 64 atoms before the gas, 4×4 k-points and 510 eV", "whole_molecule": {"held_by": "no bond or hydrogen bond, going by distances", "shortest_distances_Å": {"its H to the face's Cu": 1.99}, "bader_charge_of_the_bound_molecule_e": 0.03, "binding_energy_eV": {"r²SCAN+rVV10": -0.93, "rev-vdW-DF2": -0.69, "optB88-vdW": -0.87, "spread": "0.24 eV (26%)"}, "vibrations": "calculated", "desorption": {"log10_prefactor_per_second_at_250_C": 17.3, "log10_rate_constant_per_second": {"r²SCAN+rVV10": [7.1, 9.0, 10.4], "rev-vdW-DF2": [9.9, 11.3, 12.3], "optB88-vdW": [7.8, 9.7, 10.9], "spread": [2.8, 2.3, 1.9]}}}, "fastest_reaction_by_r²SCAN+rVV10_at_250_C": {"equation": "HfCp₂Me₂ → C₁₂H₁₅Hf* + H*, by C–H scission", "doubts": ["Some of these results are doubtful; see the notes after them."], "sort": "scission of one of its C–H bonds", "lengths_at_its_top_Å": {"C–H, parting": 1.7}, "bader_charge_of_the_gas's_atoms_at_its_end_e": -0.74, "barrier_eV": {"r²SCAN+rVV10": 1.18, "rev-vdW-DF2": 1.3, "optB88-vdW": 1.38, "spread": "0.20 eV (17%)"}, "top_eV": {"r²SCAN+rVV10": 0.25, "rev-vdW-DF2": 0.61, "optB88-vdW": 0.52, "spread": "0.36 eV (144%)"}, "reaction_energy_eV": {"r²SCAN+rVV10": -0.82, "rev-vdW-DF2": -0.26, "optB88-vdW": -0.34, "spread": "0.56 eV (68%)"}, "vibrations": "calculated", "log10_prefactor_per_second_at_250_C": 12.9, "notes_on_the_results": {"doubts": ["By r²SCAN+rVV10 at 250 °C its H could return within a second, so its rate holds only if that H is carried off.", "Its reaction energy is that of a lower form of the product, to which no way was calculated."]}}, "log10_rate_of_the_fastest_reaction_per_site_per_second": {"r²SCAN+rVV10": [-2.2, -1.9, -1.6], "rev-vdW-DF2": [-6.4, -5.3, -4.5], "optB88-vdW": [-5.3, -4.4, -3.8], "spread": [4.2, 3.4, 2.9]}, "other_reactions": [{"equation": "HfCp₂Me₂ → HfC₁₁H₁₃* + CH₃*", "doubts": ["Some of these results are doubtful; see the notes after them."], "r²SCAN+rVV10": {"top_eV": -0.33, "reaction_energy_eV": -0.92}, "notes_on_the_results": {"doubts": ["Its top is a constrained structure, and no saddle.", "At 250 °C its product mostly falls back.", "On its path the molecule comes near its periodic image, so the values include that contact."]}}, {"equation": "HfCp₂Me₂ → Hf(C₅H₅)₂Me* + Me*", "doubts": ["Its top is the highest structure on the lowest way through all that DFT's search calculated, and may be no true saddle.", "Some of these results are doubtful; see the notes after them."], "r²SCAN+rVV10": {"top_eV": -0.36, "reaction_energy_eV": -0.95}, "notes_on_the_results": {"doubts": ["At 250 °C its product mostly falls back.", "Its top has no imaginary vibration among the atoms that were moved, so it's very flat, or needs more of the face to move."]}}, {"equation": "HfCp₂Me₂ → Hf(C₅H₅)Me₂* + C₅H₅*", "doubts": ["Some of these results are doubtful; see the notes after them."], "r²SCAN+rVV10": {"top_eV": 0.23, "reaction_energy_eV": -0.96}, "notes_on_the_results": {"doubts": ["At 250 °C its product mostly falls back.", "On its path the molecule comes near its periodic image, so the values include that contact."]}}]}, "SiOCH": {"cell": "1.45 nm², 109 atoms before the gas, 1×1 k-points and 540 eV", "whole_molecule": {"held_by": "no bond or hydrogen bond, going by distances", "shortest_distances_Å": {"its H to the face's H": 1.82}, "bader_charge_of_the_bound_molecule_e": 0.02, "binding_energy_eV": {"r²SCAN+rVV10": -0.75, "rev-vdW-DF2": -0.67, "optB88-vdW": -0.93, "HSE06-D3(BJ)": -0.88, "ωB97M-V": -0.83, "spread": "0.26 eV (35%)"}, "vibrations": "calculated", "desorption": {"log10_prefactor_per_second_at_250_C": 18.0, "log10_rate_constant_per_second": {"r²SCAN+rVV10": [10.4, 11.9, 12.9], "rev-vdW-DF2": [11.3, 12.6, "at once"], "optB88-vdW": [8.3, 10.1, 11.4], "HSE06-D3(BJ)": [8.9, 10.7, 11.8], "ωB97M-V": [9.5, 11.2, 12.2], "spread": [3.0, 2.5, null]}}}, "fastest_reaction_by_r²SCAN+rVV10_at_250_C": {"equation": "O–H* + HfCp₂Me₂ → O–Hf(C₅H₅)₂Me* + CH₄", "sort": "exchange of its Me with the face's O–H", "lengths_at_its_top_Å": {"O–H, parting": 1.09, "Hf–C, parting": 2.42, "H–C, forming": 1.55, "Hf–O, forming": 2.5}, "barrier_eV": {"r²SCAN+rVV10": 0.41, "rev-vdW-DF2": 0.42, "optB88-vdW": 0.41, "HSE06-D3(BJ)": 0.47, "ωB97M-V": 0.48, "spread": "0.07 eV (17%)"}, "top_eV": {"r²SCAN+rVV10": -0.34, "rev-vdW-DF2": -0.25, "optB88-vdW": -0.52, "HSE06-D3(BJ)": -0.41, "ωB97M-V": -0.35, "spread": "0.27 eV (79%)"}, "reaction_energy_with_the_by_product_in_the_gas_eV": {"r²SCAN+rVV10": -2.61, "rev-vdW-DF2": -2.53, "optB88-vdW": -2.8, "HSE06-D3(BJ)": -2.71, "ωB97M-V": -2.66, "spread": "0.27 eV (10%)"}, "desorption_barrier_of_the_by_product_eV": {"r²SCAN+rVV10": 0.16, "rev-vdW-DF2": 0.16, "optB88-vdW": 0.22, "HSE06-D3(BJ)": 0.18, "ωB97M-V": 0.18, "spread": "0.06 eV (38%)"}, "vibrations": "calculated", "log10_prefactor_per_second_at_250_C": 11.1}, "log10_rate_of_the_fastest_reaction_per_site_per_second": {"r²SCAN+rVV10": [0.7, 0.0, -0.5], "rev-vdW-DF2": [-0.4, -0.9, -1.2], "optB88-vdW": [2.8, 1.7, 1.0], "HSE06-D3(BJ)": [1.5, 0.7, 0.1], "ωB97M-V": [0.8, 0.1, -0.4], "spread": [3.2, 2.6, 2.2]}, "other_reactions": [{"equation": "O–H* + HfCp₂Me₂ → O–Hf(C₅H₅)Me₂* + CpH", "r²SCAN+rVV10": {"top_eV": 0.41, "reaction_energy_with_the_by_product_in_the_gas_eV": -0.35}}]}}, "comparison": {"about": "These are calculated steps on ideal slabs, and no forecast of whether or where a film grows, even where the methods agree. A rule that we built on such steps called 22 of 50 published cases of selective deposition rightly (44%), where always saying “no selectivity” gets 25. What follows comes from the same states as the rates above. The precursor's uptake is how often an empty site gains it for at least a second. Where the bound molecule stays that long, every collision is assumed to count, less any that a calculated saddle before that state turns back. Otherwise it's the collisions times the chance of its likeliest reaction that leaves its central atom there. It has a range where a product can fall back or carry that atom off, or where the whole molecule, if it ignored its neighbours, would fill most sites but leaves within a second, as the further step that uses that state up takes a second or no time. Where r²SCAN+rVV10 has a by-product leave within that second, its calculated exit is the further step, and gives no range.", "log10_of_the_precursor's_uptake_on_Cu(111)_over_that_on_SiOCH": {"r²SCAN+rVV10": ["-2.8 to 1.1", "-1.9 to 1.1", "-1.2 to 1.1"], "rev-vdW-DF2": ["-6.0 to -2.3", "-4.4 to -1.6", "-3.3 to -1.2"], "optB88-vdW": ["-8.1 to -4.2", "-6.1 to -3.2", "-4.7 to -2.5"], "spread": [5.3, 4.3, 3.6]}, "at_250_C": "By r²SCAN+rVV10, on Cu(111) the precursor is taken up by reacting (HfCp₂Me₂ → C₁₂H₁₅Hf* + H*, by C–H scission), at about 10^-2 s⁻¹, or at very roughly 10^1 s⁻¹ if the product of another path (HfCp₂Me₂ → Hf(C₅H₅)₂Me* + Me*), which can fall back, is used up at once. On Cu(111) that holds only if the H that it loses doesn't return, which is unlikely unless it reacts further, as the step is uphill in free energy even with that H gone as H₂. On SiOCH the precursor is taken up by reacting (O–H* + HfCp₂Me₂ → O–Hf(C₅H₅)₂Me* + CH₄), at about 10^0 s⁻¹. Its calculated uptake is left undecided between the two by r²SCAN+rVV10, but at least tenfold faster on SiOCH by rev-vdW-DF2 and optB88-vdW."}, "run_times": {"about": "Measured hours of all the calculations that this pair draws on, most of which other records share. A card is a GPU.", "programs": ["dft", "dft", "PET-MAD-S 1.6.0", "dft-python", "simple-dftd3 1.7"], "r²SCAN+rVV10": {"core_hours": 1419.03}, "rev-vdW-DF2": {"core_hours": 67.95}, "optB88-vdW": {"core_hours": 68.32}, "HSE06-D3(BJ)": {"core_hours": 8.77, "card_hours": 0.03}, "ωB97M-V": {"core_hours": 19.12, "card_hours": 0.06}, "searches, and other runs": {"core_hours": 285.68, "card_hours": 0.08}}}